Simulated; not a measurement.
{"formula": "TlHgAuTe2", "space_group": "P2/c", "property": "Mössbauer parameters", "of": {"nucleus": "197Au"}, "method": {"name": "r²SCAN+rVV10", "program": "dft", "known_error": "Those of linear gold(I) were 11 to 38% too small, and those of square-planar gold(III) up to 1.9 mm/s off, most of all where the measured one is near zero."}, "notes": ["Spin–orbit coupling is left out, which can move the gradients at and beside Tl, Hg, Au and Te. In our tests it moved some heavy elements' by next to nothing, and Bi's in Bi₂Se₃ by over half.", "The line was fitted to shifts from −1.47 to +2.45 mm/s, so one outside that range may be further off."], "caution": "The crystal's structure or ground state is in some doubt; see the notes after the results.", "structure": {"cell": {"a": 5.148, "b": 7.565, "c": 8.183, "beta": 99.74}, "sites": [["Tl", "2e", 0, 0.4209, 0.25], ["Hg", "2f", 0.5, 0.0097, 0.25], ["Au", "2b", 0.5, 0.5, 0], ["Te", "4g", 0.2347, 0.2025, 0.9676]], "relaxed_in": "r²SCAN+rVV10", "starting_structure": "a calculated one from the Alexandria database"}, "values": {"sites": {"Au": {"isomer_shift_mm_per_s": null, "quadrupole_splitting_mm_per_s": -4.82, "Vzz_1e21_V_per_m2": -45.3, "asymmetry": 0.15, "Vzz_axis": "towards a neighbouring Te"}}}, "ground_state": {"method": "r²SCAN+rVV10", "program": "dft", "energy_above_hull_meV_per_atom": 55, "magnetic_order": "none"}, "notes_on_the_results": {"notes": ["The parameters are for atoms at rest. Velocities are for the γ ray of 77.3 keV. The splitting has the sign of eQVzz, for the ground level's tabulated quadrupole moment Q of +547 mb (Stone, IAEA, INDC(NDS)-0833, 2021).", "At Au the isomer shift comes out as +2.94 mm/s.", "By Löwdin's projections in the DFT code, Au's d orbitals hold 9.70 electrons, and dxy + dx²−y² − (dxz + dyz)/2 − dz² is +0.16, with z along the axis of Vzz. These counts move charge from anions to cations, so they compare only between sites with like neighbours, and to about 0.03 electron. A positive imbalance makes Vzz more positive, but uneven p orbitals, which aren't counted, often outweigh it.", "The isomer shift is against a source in Pt, from the density at the nucleus by a straight line that is fitted to the measured shifts of 12 sites. It misses those by nearly a fifth of their range, so the shift isn't given as a value.", "The remaining notes are on the crystal's structure and ground state.", "The ground state's bands, in r²SCAN+rVV10, touch or overlap only slightly, and that functional can close a real gap."]}, "run_times": {"this_property": ["r²SCAN+rVV10 single point with electric field gradients (10 atoms, 1,260 k-points): 90 s on 16 vCPUs (Intel Xeon).", "r²SCAN+rVV10 single point with electric field gradients on a coarser k-mesh as a check (10 atoms, 616 k-points): 34 s on 16 vCPUs (Intel Xeon).", "r²SCAN+rVV10 single point (10 atoms, 300 k-points): 27 s on 16 vCPUs (Intel Xeon).", "Together these used 40 vCPU-minutes."]}}